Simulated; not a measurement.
{"formula": "MgMo2O7", "space_group": "P2_1", "property": "second-order optical susceptibility", "method": {"name": "r²SCAN perturbation theory to third order, for the electrons at low frequency with the ions held", "program": "The DFT code, with our own scripts for the figures over directions", "known_error": "In our tests on 17 crystals with gaps over 1.5 eV in r²SCAN, a main entry was typically 15% from the one measured with infrared light and at worst 3 times it, in NaNO₂, and small entries were far rougher."}, "notes": ["The response has local fields but no excitons, and keeps r²SCAN's own gap, which is about 4.0 eV on its k-mesh, though a mesh can miss the band edges.", "d is half of χ⁽²⁾, in Voigt's notation with x along a, y along b and z normal to both. Symmetry, and Kleinman's at low frequency, gives the entries that aren't listed, and all change sign in the inverted crystal.", "A powder's d is Kurtz and Perry's root mean square over orientations, which ignores phase matching. The largest d is a size, without its sign.", "The remaining notes are on the crystal's structure and ground state.", "In a wide-gap oxide of Ti, V, Nb, Ta, Mo or W, the gap in r²SCAN is typically 0 to 15% below the measured edge of absorption, by our tests."], "caution": "Some of these results are doubtful; see the notes after them.", "structure": {"cell": {"a": 6.824, "b": 6.564, "c": 7.281, "beta": 102.82}, "sites": [["Mg", "2a", 0.03, 0, 0.1012], ["Mo", "2a", 0.0915, 0.4927, 0.3444], ["Mo", "2a", 0.4431, 0.4013, 0.7664], ["O", "2a", 0.0199, 0.3087, 0.1625], ["O", "2a", 0.0788, 0.7163, 0.2144], ["O", "2a", 0.0777, 1.0094, 0.5148], ["O", "2a", 0.2562, 0.4794, 0.8806], ["O", "2a", 0.3286, 0.0278, 0.1458], ["O", "2a", 0.342, 0.454, 0.5043], ["O", "2a", 0.4769, 0.1467, 0.7914]], "relaxed_in": "r²SCAN", "starting_structure": "a calculated one from the Alexandria database"}, "values": {"powder_d_pm_per_V": 0.94, "largest_d_with_pump_and_harmonic_polarised_alike_pm_per_V": 1.66, "light_polarised_for_that_d": "at θ = 78° from z and φ = 141° from x", "d_pm_per_V": {"d16": 1.24, "d22": 0.53, "d14": -0.35, "d23": 0.04}, "refractive_indices_for_light_polarised": {"at θ = 59° from z and φ = 180° from x": 1.685, "along b": 1.697, "at θ = 31° from z and φ = 0° from x": 1.797}, "miller_ratio_pm_per_V": 0.12}, "ground_state": {"method": "r²SCAN", "program": "dft", "energy_above_hull_meV_per_atom": 100, "magnetic_order": "none"}, "notes_on_the_results": {"notes": ["Miller's ratio is the powder's d over the cube of the mean linear susceptibility. The run bounds its own numerical error at 0.01 pm/V in an entry of d.", "A vibration at Γ is imaginary, at 28i cm⁻¹, so in r²SCAN the crystal would distort, unless zero-point motion or heat holds it. The values are for the structure as it stands.", "The remaining notes are on the crystal's structure and ground state.", "The crystal's relaxation moved far from the starting structure.", "Another structure of this formula, a measured one (COD 2106441) in space group P2_1/c, lies 94 meV per atom below the crystal."]}, "run_times": {"this_property": ["r²SCAN DFPT Raman tensors and χ⁽²⁾ with their ground state (20 atoms, 3×3×3 k-mesh, further k-points of its own for the field's response): 48 s on 16 vCPUs (AMD EPYC)."]}}